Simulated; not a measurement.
{"formula": "YAuSi", "space_group": "P6_3/mmc", "property": "plasma frequency and Fermi velocity", "method": {"name": "r²SCAN", "program": "The DFT code and BoltzTraP2 26.3.1", "known_error": "In our tests on 28 metals, its plasma frequencies missed the measured ones by 13% in the median and were mostly too high, most of all in the magnets Fe and FeSn, at 1.7 and 2.6 times the measured."}, "notes": ["BoltzTraP2 interpolated the bands from 2112 irreducible k-points. The sums over the Fermi surface are at 300 K, without spin–orbit coupling. The plasma frequency is Drude's, unscreened. All electrons are taken to have one mean free path λ, which isn't calculated. Correlations that make electrons heavier are left out.", "The remaining notes are on the crystal's structure and ground state.", "A measured crystal that otherwise matches it is reported with a distortion to a lower symmetry, which the calculated one lacks."], "structure": {"cell": {"a": 4.247, "c": 7.947}, "sites": [["Y", "2a", 0, 0, 0], ["Au", "2c", "1/3", "2/3", 0.25], ["Si", "2d", "1/3", "2/3", 0.75]], "relaxed_in": "r²SCAN", "starting_structure": "a measured one from the Crystallography Open Database"}, "values": {"plasma_frequency_eV": 3.58, "rms_fermi_velocity_1e5_m_per_s": 4.66, "resistivity_times_mean_free_path_1e-16_ohm_m2": 21.1, "lowest_plasma_frequency_eV": 3.05, "highest_plasma_frequency_eV": 3.81, "resistivity_times_mean_free_path_along_best_axis_1e-16_ohm_m2": 20.5, "resistivity_times_mean_free_path_along_worst_axis_1e-16_ohm_m2": 21.4}, "ground_state": {"method": "r²SCAN", "program": "dft", "energy_above_hull_meV_per_atom": 0, "magnetic_order": "none"}, "notes_on_the_results": {"notes": ["The plasma frequency is 3.81 eV in the ab plane and 3.05 along c, with a root mean square of 3.58.", "The resistivity times λ is 21.4 × 10⁻¹⁶ Ω m² in the ab plane and 20.5 along c, with a harmonic mean of 21.1.", "The remaining notes are on the crystal's structure and ground state.", "The crystal's relaxation began in space group P6_3mc with 6 atoms in the primitive cell, and ended within 0.03 Å of the higher symmetry of space group P6_3/mmc."]}, "run_times": {"this_property": ["r²SCAN single point with band energies, 2 runs (6 atoms, 405 k-points): 10 s (bands at 150 k-points) and 19 s (bands at 64 k-points) on 4 vCPUs.", "r²SCAN single point with band energies, 8 runs (6 atoms, 405 k-points): from 6 s (bands at 320 k-points) to 25 s (bands at 1,056 k-points) on 16 vCPUs, summing to 2.1 min.", "BoltzTraP2, band interpolation and Boltzmann transport, 5 runs (6 atoms, 7 bands): from 9 s (64 irreducible k-points) to 38 s (2,112 irreducible k-points) on 4 vCPUs (Intel Xeon), summing to 79 s.", "Together these used 40 vCPU-minutes."]}}